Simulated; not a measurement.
{"formula": "BaHgSn", "space_group": "P6_3/mmc", "property": "surface energy and work function", "of": {"face": "(0 0 0 1)", "termination": "half a plane of Ba, with HgSn at 2.42 Å beneath it as cut"}, "method": {"name": "r²SCAN on a slab", "program": "dft", "known_error": "In our r²SCAN tests, work functions were 0.2 eV too low on average and up to 0.7 (37 faces of 16 crystals), and five elements' mean surface energies within 21% of measurement; compounds' are untested."}, "notes": ["The surface stress is rough: in our test on one face of a metal, it went from 0.8 to 1.9 N/m with the mesh and the thickness.", "The cut leaves half of one plane on each side, and a face that ends in a whole plane can have very different values.", "The cut breaks 14.2 Ba–Hg (3.74 Å) and 14.2 Ba–Sn (3.74 Å) bonds per nm², for the two new faces together.", "The slab is bare and stoichiometric. A learned potential (PET-OMat) chose its cut and starting positions, from which r²SCAN relaxed it, with its middle held. A reconstruction may have been missed, and no other thickness was tried.", "The values leave out spin–orbit coupling."], "caution": "Some of these results are doubtful; see the notes after them.", "structure": {"cell": {"a": 4.944, "c": 9.69}, "sites": [["Ba", "2a", 0, 0, 0], ["Hg", "2c", "1/3", "2/3", 0.25], ["Sn", "2d", "1/3", "2/3", 0.75]], "relaxed_in": "r²SCAN", "starting_structure": "a measured one from the Crystallography Open Database", "slab": {"atoms": 24, "thickness_A": 19.4, "surface_cell": {"a": 4.94, "b": 8.56, "gamma": 90.0}}}, "values": {"surface_energy_J_per_m2": 0.66, "work_function_eV": 1.44, "tensile_surface_stress_averaged_over_directions_N_per_m": -0.2, "outer_atoms_move_out_from_slab_middle_A": {"Ba": -0.45}}, "ground_state": {"method": "r²SCAN", "program": "dft", "energy_above_hull_meV_per_atom": 0, "magnetic_order": "none"}, "notes_on_the_results": {"notes": ["Relaxed in a learned potential, the crystal itself gains a little by distorting, which may have lowered this surface energy by up to 0.03 J/m²."]}, "run_times": {"this_property": ["The learned potential PET-OMat, first guess at the structure, which DFT may not use (6 atoms): 10 s on 4 vCPUs (Intel Xeon).", "The learned potential PET-OMat, screening and relaxations of candidate slabs, 4 runs (at most 112 atoms): from 36 s (1 face) to 3.8 min (13 faces) on 16 vCPUs, summing to 7.1 min.", "r²SCAN relaxation in a fixed cell, 4 runs (cell with vacuum): from 37 s (24 atoms, 40 k-points, 7 steps) to 3.1 min (48 atoms, 16 k-points, 8 steps) on 16 vCPUs (AMD EPYC), summing to 6.6 min.", "r²SCAN single point, 7 runs: from 20 s (12 atoms, 539 k-points) to 2.2 min (48 atoms, 30 k-points, cell with vacuum) on 16 vCPUs, summing to 7.4 min.", "r²SCAN single point (6 atoms, 935 k-points): 80 s on 4 vCPUs (AMD EPYC).", "Together these used 5.7 vCPU-hours.", "These runs were for 4 cuts of its faces together."]}}